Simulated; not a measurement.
{"formula": "Ca2Pt3CuAs4", "space_group": "P-4m2", "property": "electric field gradients and quadrupole couplings", "method": {"name": "r²SCAN", "program": "dft", "known_error": "In our tests on 74 crystals, 83 quadrupole couplings of various elements lay typically 10% from the measured ones, and within 25% four times in five, though small ones can be far off."}, "notes": ["The gradients are for atoms at rest. Vzz is the tensor's principal value of largest size. A coupling is the size of eQVzz/h, for the isotope's tabulated quadrupole moment Q (Stone, IAEA, INDC(NDS)-0833, 2021). A site's number counts its element's sites in the structure's order.", "Spin–orbit coupling is left out, which can move the gradients at and beside Pt. In our tests it moved some heavy elements' by next to nothing, and Bi's in Bi₂Se₃ by over half."], "caution": "Some of these results are doubtful; see the notes after them.", "structure": {"cell": {"a": 4.312, "c": 10.18}, "sites": [["Ca", "2g", 0, 0.5, 0.2437], ["Pt", "1a", 0, 0, 0], ["Pt", "2g", 0, 0.5, 0.6261], ["Cu", "1b", 0.5, 0.5, 0], ["As", "1c", 0.5, 0.5, 0.5], ["As", "1d", 0, 0, 0.5], ["As", "2g", 0, 0.5, 0.8667]], "relaxed_in": "r²SCAN", "starting_structure": "a calculated one from the Alexandria database"}, "values": {"sites": {"Ca": {"Vzz_1e21_V_per_m2": 0.53, "asymmetry": 0.81, "isotope": "43Ca", "quadrupole_coupling_size_MHz": 0.522, "highest_NQR_line_MHz": 0.104}, "Pt1": {"Vzz_1e21_V_per_m2": null}, "Pt2": {"Vzz_1e21_V_per_m2": null}, "Cu": {"Vzz_1e21_V_per_m2": -0.07, "asymmetry": 0.0, "Vzz_axis": "along c", "isotope": "63Cu", "quadrupole_coupling_size_MHz": 0.352, "highest_NQR_line_MHz": 0.176}, "As1": {"Vzz_1e21_V_per_m2": -7.13, "asymmetry": 0.0, "isotope": "75As", "quadrupole_coupling_size_MHz": 53.6, "highest_NQR_line_MHz": 26.8}, "As2": {"Vzz_1e21_V_per_m2": -7.15, "asymmetry": 0.0, "isotope": "75As", "quadrupole_coupling_size_MHz": 53.8, "highest_NQR_line_MHz": 26.9}, "As3": {"Vzz_1e21_V_per_m2": -3.17, "asymmetry": 0.64, "isotope": "75As", "quadrupole_coupling_size_MHz": 23.9, "highest_NQR_line_MHz": 12.7}}}, "ground_state": {"method": "r²SCAN", "program": "dft", "energy_above_hull_meV_per_atom": 119, "magnetic_order": "none"}, "notes_on_the_results": {"notes": ["In 10²¹ V/m², Vzz comes out as −4.96 (asymmetry 0.00) at Pt1 and −9.84 (asymmetry 0.23) at Pt2. That isn't given as a value, since it's what is left of large parts that cancel, on which our codes have disagreed.", "At Cu, a coarser mesh of k-points changes the gradient by 35%.", "By Löwdin's projections, Cu's d orbitals hold 9.75 electrons, and dxy + dx²−y² − (dxz + dyz)/2 − dz² is +0.01, with z along the axis of Vzz. These counts move charge from anions to cations, so they compare only between sites with like neighbours, and to about 0.03 electron. A positive imbalance makes Vzz more positive, but uneven p orbitals, which aren't counted, often outweigh it.", "At Ca, As1, As2 and As3, a coarser mesh of k-points may change the gradient by up to a quarter, or by 0.04 × 10²¹ V/m² where it is small.", "Where the asymmetry is near 1, Vzz's sign and axis say little."]}, "run_times": {"this_property": ["r²SCAN single point with electric field gradients (10 atoms, 2,048 k-points): 39 s on 16 vCPUs (Intel Xeon).", "r²SCAN single point with electric field gradients (10 atoms, 968 k-points): 76 s on 4 vCPUs (Intel Xeon).", "r²SCAN single point (10 atoms, 486 k-points): 58 s on 4 vCPUs (Intel Xeon).", "Together these used 19 vCPU-minutes."]}}